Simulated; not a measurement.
{"material": "amorphous SiO₂/largely crystalline HfO₂ with an oxide layer of 75% Ba and 25% Ga", "family": "dipole layers between amorphous silica and largely crystalline hafnia", "design": {"dopant": "Ba", "codopant": "Ga", "share": 25}, "added_cations_1e14_per_cm2": {"Ba": 5.44, "Ga": 1.81}, "method": "Learned potentials made this structure. NEP89 quenched the two films, and PET-MAD relaxed them, and then, with every mass set to 25 u, melted the middle of the stack at 5000 K, held it at 3200 K for 4.5 ps, cooled it to 1400 K in 9 ps and then to 100 K, and relaxed it. r²SCAN at 500 eV (PAW, Γ point, dipole correction) then relaxed it for up to 12 steps, towards 0.12 eV/Å. Atoms tagged 0 stayed where the potentials put them, and those tagged 2 moved as one body. The undoped stacks' and crystalline oxides' values were calculated beforehand in the DFT code, with the same PAW files. A threshold shift is the vacuum step of a blank, which is the same stack with a layer of HfO₂, less this stack's.", "check_against_measurements": "This method missed its check: for six elements, differences between mean shifts were 0.32 V off, where 0.25 was allowed and predicting no change gives 0.44. That supports a large change's direction, and not its size. The other quantities are unchecked. No measured shift was compared for Ba. No measured shift was compared for Ga.", "limits": "There is no silicon channel, gate metal or fixed charge, and the layer was put at the interface by hand. The potentials have no explicit long-range electrostatics. PET-MAD's energies favour large dipoles more than r²SCAN's do, so it probably exaggerates differences between layers. The slab's free faces can set its gap. The melt's height is fixed by an assumed volume for each oxide, which the added thickness mostly repeats.", "note": "This is one small glass. Its step scatters from glass to glass by 0.6 to 1.2 V, depending on the layer, so only the mean of many is a prediction. A state's shares are as the DFT code divides it among the atoms, and another division would give other shares.", "zero_of_the_shifts": "The blank only adds HfO₂ to HfO₂, which should shift nothing, yet its vacuum step lies 0.26 ± 0.05 V from that of the stack with no layer, for an unknown cause. So the zero of these shifts is unsure by about that much, and those from the blank were mostly more negative than the measured ones.", "threshold_shift_of_all_cells_V": {"mean": -0.986, "standard_error": 0.088, "cells": 128, "mean_from_the_stack_with_no_layer": -0.721}, "r2SCAN": {"vacuum_step_hafnia_less_silica_eV": -1.678, "slab_gap_eV": 3.299, "highest_filled_state_shares": {"O": 0.94, "Si": 0.02, "Hf": 0.0, "Ba": 0.03, "Ga": 0.0}, "lowest_empty_state_shares": {"O": 0.4, "Si": 0.0, "Hf": 0.6, "Ba": 0.0, "Ga": 0.0}, "threshold_shift_V": 0.671, "largest_force_left_eV_per_angstrom": 0.104, "dopants": {"Ba": {"effective_coordination_number": 5.66, "oxygen_bond_angstrom": 2.724, "share_of_its_oxygens_on_Si": 0.48, "share_of_its_oxygens_on_Hf": 0.44}, "Ga": {"effective_coordination_number": 3.91, "oxygen_bond_angstrom": 1.841, "share_of_its_oxygens_on_Si": 0.14, "share_of_its_oxygens_on_Hf": 0.57}}, "Si_O_Si_bridges": 46, "oxygens_on_one_Si": 5, "O_O_bonds": 0}, "structure_from_the_learned_potentials": {"cell_angstrom": [10.5, 10.5, 29.0], "elements": "O Si O Si O O O O O O Si O Si O O O O Si O Si O O O Si O O Si O O O O Si Si Si O O Si O Si O O O O O O O Si Si Si O Si O Si Si O Si O O O O Si O Si Si O O O O O O Si O O Hf O O Hf Hf Hf Hf O Hf O O Hf O Hf Hf Hf Hf O Hf O O O Hf O O Hf Hf O O O O O O O O O O O Hf Hf O O O O O Hf O Hf Hf O Hf Hf O O O Hf O O O O O O O Hf O O O O O O O O Ba O O O Ba O Ba O Ba Ga Ba O Ba O Ga O", "tags": "01110011101001001010010001100110000011100011000111010000011110111111101121121222211212222111122112211222212212121121222121121112222112111112121111111111111111111", "positions_angstrom": [[3.092, 1.121, 7.41], [8.825, 9.612, 9.815], [5.359, 6.04, 9.565], [7.233, 9.056, 12.129], [2.183, 6.984, 5.619], [3.866, 6.94, 7.659], [1.733, 2.356, 9.266], [9.896, 8.574, 9.173], [0.569, 3.345, 11.452], [9.058, 6.115, 8.328], [2.998, 0.034, 10.888], [5.565, 9.463, 7.252], [1.804, 0.98, 8.375], [10.479, 6.384, 10.532], [3.583, 2.873, 5.596], [0.832, 9.074, 6.257], [8.802, 3.005, 10.598], [8.568, 6.41, 6.818], [2.114, 10.303, 9.488], [7.041, 9.083, 7.813], [3.903, 4.361, 7.893], [8.723, 9.283, 11.419], [1.005, 6.893, 7.93], [4.42, 4.039, 6.379], [9.868, 6.897, 5.928], [6.378, 7.682, 11.611], [5.834, 1.228, 10.965], [9.535, 0.22, 5.249], [8.294, 2.97, 7.878], [9.716, 4.792, 12.706], [2.975, 9.364, 11.966], [8.001, 0.454, 5.782], [0.483, 0.132, 5.984], [3.167, 1.306, 5.805], [6.786, 10.088, 5.044], [8.024, 4.979, 6.195], [2.936, 5.351, 11.39], [6.715, 5.004, 11.559], [6.55, 3.739, 12.621], [7.524, 7.674, 7.059], [7.779, 2.079, 5.603], [0.487, 0.898, 7.431], [7.315, 9.09, 9.382], [5.909, 4.414, 13.917], [7.997, 10.326, 7.311], [5.934, 3.531, 6.585], [3.774, 6.914, 6.015], [8.263, 2.136, 9.364], [1.859, 2.684, 10.85], [2.173, 1.277, 11.633], [7.532, 3.424, 6.527], [2.763, 5.843, 9.852], [3.947, 5.738, 8.766], [5.308, 9.598, 5.655], [4.627, 8.132, 5.303], [0.841, 7.464, 6.406], [4.285, 0.281, 5.237], [6.719, 1.66, 9.665], [6.437, 10.446, 11.796], [9.105, 0.68, 9.533], [9.493, 3.116, 12.161], [4.343, 5.45, 5.551], [10.271, 6.96, 9.046], [5.765, 6.222, 11.128], [7.968, 3.084, 12.986], [4.316, 6.071, 11.939], [1.728, 5.778, 12.362], [3.068, 3.732, 11.275], [10.023, 1.844, 13.125], [1.712, 0.873, 5.172], [0.086, 6.071, 12.157], [5.673, 2.518, 11.935], [3.667, 3.161, 21.949], [6.576, 8.44, 18.113], [2.413, 1.419, 20.341], [8.868, 8.407, 23.904], [1.036, 4.934, 18.337], [10.165, 3.156, 23.532], [2.253, 8.408, 22.431], [4.917, 3.156, 23.534], [6.388, 10.156, 22.142], [6.511, 1.329, 18.443], [10.269, 8.754, 19.463], [8.917, 6.655, 21.946], [8.949, 10.167, 19.895], [8.868, 1.409, 23.904], [10.164, 6.656, 23.532], [10.166, 10.155, 23.533], [7.502, 1.406, 22.428], [0.978, 1.684, 18.056], [2.331, 3.187, 18.224], [3.528, 3.164, 19.854], [5.799, 4.759, 16.795], [8.917, 10.155, 21.947], [3.619, 8.409, 23.907], [6.479, 5.124, 18.543], [2.837, 8.36, 20.208], [3.618, 4.913, 23.908], [2.252, 4.909, 22.432], [3.71, 6.499, 19.795], [7.411, 8.909, 13.701], [0.809, 4.906, 23.954], [3.618, 1.41, 23.906], [8.868, 4.908, 23.905], [1.14, 6.658, 22.143], [2.199, 8.147, 16.136], [8.918, 3.157, 21.946], [6.061, 8.406, 23.952], [3.745, 2.773, 15.3], [6.39, 3.156, 22.143], [0.705, 1.339, 16.203], [4.916, 10.156, 23.533], [0.769, 8.626, 17.507], [5.442, 6.984, 18.982], [6.06, 1.406, 23.955], [9.89, 9.041, 16.276], [1.139, 3.157, 22.145], [1.139, 10.158, 22.144], [7.503, 4.906, 22.428], [7.421, 3.184, 18.455], [2.252, 1.408, 22.432], [9.206, 6.818, 19.719], [7.778, 8.388, 20.279], [7.502, 8.407, 22.429], [3.463, 10.231, 19.729], [10.215, 3.344, 18.069], [2.364, 4.918, 20.291], [3.667, 10.158, 21.948], [4.916, 6.656, 23.532], [6.388, 6.656, 22.142], [3.668, 6.659, 21.948], [7.735, 4.974, 20.284], [6.206, 8.267, 16.268], [0.81, 8.407, 23.956], [4.667, 1.685, 19.14], [7.794, 10.183, 18.237], [8.987, 3.252, 19.758], [1.084, 5.14, 16.283], [10.104, 1.295, 19.514], [0.81, 1.406, 23.956], [2.795, 6.164, 18.076], [6.06, 4.905, 23.954], [0.122, 6.773, 18.126], [5.123, 9.793, 18.689], [4.887, 4.637, 19.714], [4.696, 7.836, 14.054], [6.301, 1.262, 16.541], [7.667, 1.403, 20.321], [2.062, 10.297, 18.215], [3.942, 0.554, 16.114], [10.229, 7.321, 13.082], [8.603, 6.987, 15.187], [7.894, 6.681, 18.154], [0.558, 9.759, 12.978], [4.797, 4.235, 15.356], [8.499, 0.837, 15.211], [10.182, 5.003, 19.924], [1.435, 3.388, 14.421], [3.721, 5.761, 15.035], [2.499, 6.329, 16.214], [4.411, 0.685, 10.422]]}, "structure_after_r2SCAN": {"cell_angstrom": [10.5, 10.5, 29.0], "elements": "O Si O Si O O O O O O Si O Si O O O O Si O Si O O O Si O O Si O O O O Si Si Si O O Si O Si O O O O O O O Si Si Si O Si O Si Si O Si O O O O Si O Si Si O O O O O O Si O O Hf O O Hf Hf Hf Hf O Hf O O Hf O Hf Hf Hf Hf O Hf O O O Hf O O Hf Hf O O O O O O O O O O O Hf Hf O O O O O Hf O Hf Hf O Hf Hf O O O Hf O O O O O O O Hf O O O O O O O O Ba O O O Ba O Ba O Ba Ga Ba O Ba O Ga O", "tags": "01110011101001001010010001100110000011100011000111010000011110111111101121121222211212222111122112211222212212121121222121121112222112111112121111111111111111111", "positions_angstrom": [[3.092, 1.121, 7.41], [8.826, 9.624, 9.794], [5.368, 6.032, 9.512], [7.222, 9.006, 12.059], [2.183, 6.984, 5.619], [3.866, 6.94, 7.659], [1.741, 2.352, 9.258], [9.882, 8.603, 9.113], [0.479, 3.366, 11.34], [9.058, 6.115, 8.328], [2.923, 0.038, 10.89], [5.565, 9.463, 7.252], [1.804, 0.98, 8.375], [10.46, 6.432, 10.49], [3.583, 2.873, 5.596], [0.832, 9.074, 6.257], [8.657, 3.04, 10.56], [8.568, 6.41, 6.818], [2.069, 10.293, 9.483], [7.041, 9.083, 7.813], [3.903, 4.361, 7.893], [8.717, 9.272, 11.391], [1.005, 6.893, 7.93], [4.42, 4.039, 6.379], [9.868, 6.897, 5.928], [6.365, 7.656, 11.506], [5.794, 1.176, 10.914], [9.535, 0.22, 5.249], [8.294, 2.97, 7.878], [9.634, 4.844, 12.58], [2.926, 9.39, 11.992], [8.001, 0.454, 5.782], [0.483, 0.132, 5.984], [3.167, 1.306, 5.805], [6.786, 10.088, 5.044], [8.024, 4.979, 6.195], [2.9, 5.338, 11.362], [6.663, 4.96, 11.476], [6.44, 3.742, 12.568], [7.524, 7.674, 7.059], [7.779, 2.079, 5.603], [0.487, 0.898, 7.431], [7.309, 9.107, 9.378], [5.672, 4.413, 13.785], [7.997, 10.326, 7.311], [5.934, 3.531, 6.585], [3.774, 6.914, 6.015], [8.208, 2.121, 9.334], [1.804, 2.688, 10.844], [2.115, 1.286, 11.638], [7.532, 3.424, 6.527], [2.745, 5.829, 9.824], [3.947, 5.738, 8.766], [5.308, 9.598, 5.655], [4.627, 8.132, 5.303], [0.841, 7.464, 6.406], [4.285, 0.281, 5.237], [6.67, 1.604, 9.608], [6.406, 10.403, 11.763], [9.089, 0.701, 9.536], [9.391, 3.165, 12.062], [4.343, 5.45, 5.551], [10.26, 6.99, 9.012], [5.74, 6.199, 11.074], [7.884, 3.188, 12.993], [4.289, 6.064, 11.87], [1.67, 5.767, 12.296], [3.018, 3.722, 11.28], [9.889, 1.875, 12.976], [1.712, 0.873, 5.172], [0.053, 6.114, 12.086], [5.649, 2.448, 11.911], [3.144, 3.879, 21.459], [6.087, 9.162, 17.649], [1.891, 2.131, 19.824], [8.344, 9.125, 23.414], [0.538, 5.608, 17.93], [9.641, 3.874, 23.042], [1.73, 9.127, 21.941], [4.393, 3.875, 23.043], [5.864, 10.875, 21.652], [6.022, 2.025, 17.965], [9.791, 9.444, 18.954], [8.393, 7.374, 21.456], [8.472, 10.855, 19.407], [8.344, 2.127, 23.414], [9.641, 7.374, 23.042], [9.642, 10.874, 23.043], [6.978, 2.125, 21.938], [0.548, 2.307, 17.772], [1.853, 3.898, 17.75], [3.052, 3.884, 19.36], [5.291, 5.382, 16.411], [8.393, 10.874, 21.456], [3.095, 9.128, 23.417], [5.96, 5.843, 18.118], [2.35, 9.088, 19.74], [3.094, 5.631, 23.418], [1.728, 5.628, 21.942], [3.191, 7.234, 19.306], [7.351, 8.817, 13.621], [0.285, 5.625, 23.464], [3.094, 2.128, 23.416], [8.344, 5.626, 23.414], [0.616, 7.377, 21.653], [1.786, 8.712, 15.567], [8.395, 3.875, 21.455], [5.538, 9.124, 23.462], [3.308, 3.122, 15.091], [5.866, 3.874, 21.653], [0.064, 1.788, 16.025], [4.392, 10.874, 23.043], [0.424, 9.206, 17.056], [4.912, 7.719, 18.483], [5.537, 2.124, 23.464], [9.61, 9.508, 15.76], [0.615, 3.875, 21.654], [0.616, 10.877, 21.654], [6.979, 5.625, 21.938], [6.928, 3.902, 18.015], [1.728, 2.126, 21.942], [8.682, 7.511, 19.235], [7.28, 9.1, 19.794], [6.978, 9.125, 21.939], [3.029, 10.957, 19.273], [9.763, 3.999, 17.673], [1.839, 5.637, 19.8], [3.144, 10.876, 21.458], [4.392, 7.374, 23.042], [5.865, 7.374, 21.651], [3.144, 7.378, 21.458], [7.225, 5.71, 19.816], [5.475, 9.245, 15.875], [0.286, 9.125, 23.466], [4.206, 2.408, 18.744], [7.362, 10.877, 17.722], [8.485, 3.937, 19.292], [0.567, 5.78, 15.846], [9.633, 2.0, 19.183], [0.286, 2.124, 23.466], [2.222, 6.959, 17.605], [5.537, 5.624, 23.464], [-0.432, 7.413, 17.642], [4.735, 10.551, 18.318], [4.362, 5.393, 19.278], [4.51, 8.105, 13.7], [5.839, 1.934, 16.09], [7.17, 2.086, 19.836], [1.693, 10.915, 17.745], [3.675, 0.787, 15.546], [10.223, 7.345, 13.038], [8.646, 7.004, 15.048], [7.366, 7.386, 17.656], [0.415, 9.83, 13.121], [4.374, 4.561, 15.058], [8.074, 1.084, 14.869], [9.66, 5.709, 19.483], [1.029, 3.646, 14.356], [3.314, 6.11, 14.679], [2.055, 6.873, 15.69], [4.353, 0.653, 10.416]]}, "run_times": ["melt and quench of 2 cells with the learned potential PET-MAD, 64 runs (161 atoms): 2,061 to 5,702 s each on 4 vCPUs (AMD EPYC, Intel Xeon).", "r²SCAN relaxation, 128 runs (161 atoms): 118 to 1,322 s each on 16 vCPUs (AMD EPYC, Intel Xeon).", "HSE06 single point, 4 runs (161 atoms): 533 to 965 s each on 16 vCPUs (AMD EPYC, Intel Xeon)."]}